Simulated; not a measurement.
{"formula": "K4In3RuO8", "space_group": "R-3m", "property": "band gap", "method": {"name": "HSE06, without phonons or spin–orbit coupling", "program": "dft", "known_error": "In our one test on a magnet of a 4d or 5d metal HSE06's gap was about 2 eV wider than the measured one, and in 44 magnetic insulators of 3d metals it missed by 0.7 eV on average."}, "notes": ["HSE06 with spin–orbit coupling isn't set up here for magnets.", "Spin–orbit coupling, which is left out, may change this gap.", "An atomic sphere holds only a third to three quarters of a 4d or 5d ion's spin.", "The remaining notes are on the crystal's structure and ground state.", "r²SCAN can choose the wrong magnetic order, or give one to a crystal that really has none."], "caution": "The crystal's structure or ground state is in some doubt; see the notes after the results.", "structure": {"cell": {"a": 6.572, "c": 18.061}, "sites": [["K", "3a", 0, 0, 0], ["K", "9e", 0.5, 0, 0], ["In", "9d", 0.5, 0, 0.5], ["Ru", "3b", 0, 0, 0.5], ["O", "6c", 0, 0, 0.2294], ["O", "18h", 0.161, 0.839, 0.5601]], "relaxed_in": "r²SCAN", "starting_structure": "a calculated one from the Alexandria database"}, "values": {"band_gap_eV": 2.12, "gap_type": null, "least_direct_gap_eV": null, "band_gap_with_spin_orbit_eV": null, "sizes_of_the_largest_moments_within_atomic_spheres_μB": {"Ru": 0.69}}, "ground_state": {"method": "r²SCAN", "program": "dft", "energy_above_hull_meV_per_atom": 48, "band_gap_eV": 0.68, "magnetic_order": "antiferromagnetic"}, "notes_on_the_results": {"notes": ["Whether the gap is direct is left open, since the calculated cell, of 32 atoms, is nearly 8 copies of a smaller one, whose bands it folds together.", "The remaining notes are on the crystal's structure and ground state.", "A distortion to a lower symmetry strains the crystal by up to 0.7% and shifts atoms by up to 0.04 Å, which is averaged out in the structure that is given.", "The ground state leaves out spin–orbit coupling, which is strong on Ru, and can change or remove the moments, and with them the order and any gap."]}, "run_times": {"this_property": ["HSE06 single point with band energies (32 atoms, 18 k-points, bands at 7 k-points, spin-polarised): 3.0 min on 16 vCPUs (Intel Xeon)."]}}